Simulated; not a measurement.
{"formula": "Zr2N2Se", "space_group": "P6_3/mmc", "property": "point defect", "of": {"defect": "interstitial Se"}, "method": {"name": "DD-RSH-CAM supercell at one k-point, with the atoms held where r²SCAN left them after a search in PBEsol, and corrected for its size", "program": "VASP 6.6.1, with our DFT code for the band gap and the permittivities, and pydefect 0.10.1 for the correction"}, "notes": ["Charges from +2 to −2 were calculated, in a supercell of 70 atoms whose images lie 9.7 Å apart. There, at one mean-value k-point, away from Γ, VASP relaxed 22 defect structures with PBEsol, and then, with r²SCAN, the best at each charge that the defect held. A relaxation stops, often at its first step in the second functional, once it is predicted to gain under 4 meV more in the first or 8 meV in the second, and that gain is counted. One that runs out of steps may have up to 50 meV left. The size correction (after Kumagai and Oba) uses a static permittivity of 21 to 28 by axis.", "VASP then ran DD-RSH-CAM on three of the defect's structures and on the perfect cell, with the atoms held. Those are the states that were stable in r²SCAN or might become so, and the hybrid hasn't tested any other charge. The valence-band top is the perfect cell's highest level, moved by r²SCAN's step from its k-point to the true top, and the gap of 1.2 eV is DD-RSH-CAM's by our DFT code. DD-RSH-CAM's share of exact exchange falls from 100% at short range to 11% at long range, which is the inverse of the crystal's electronic permittivity, and is half way between at 0.3 Å. Where a band edge is made of d levels whose shell isn't full, DD-RSH-CAM's gap can be far too wide: by 1 to 3 eV in the monoxides from MnO to NiO (Liu et al., 2020, J. Phys.: Condens. Matter 32, 015502). In our tests it is 0.7 eV too wide in TiO₂, whose shell is empty, and in LiCoO₂, whose cobalt has no moment, it is 6.5 eV where HSE06 gives 4.2.", "Only its likeliest places were calculated, so a lower one may have been missed. Only the nearest neighbours are listed, so longer bonds may be left out."], "caution": "The crystal's structure or ground state is in some doubt; see the notes after the results.", "values": {"host_band_gap_eV": 1.2, "stable_charges": [2, 0], "further_charges_may_be_stable": true, "transition_levels": [{"charges": "+2/0", "above_valence_band_eV": 0.59, "below_conduction_band_eV": 0.62}]}, "structure": {"cell": {"a": 3.653, "c": 13.259}, "sites": [["Zr", "4f", "1/3", "2/3", 0.0982], ["N", "4f", "1/3", "2/3", 0.5658], ["Se", "2b", 0, 0, 0.25]], "relaxed_in": "r²SCAN", "starting_structure": "a calculated one from the Materials Project"}, "ground_state": {"method": "r²SCAN", "program": "our DFT code", "energy_above_hull_meV_per_atom": 0, "magnetic_order": "none"}, "notes_on_the_results": {"notes": ["As the Fermi level rises through the gap, the defect's charge goes from +2 to 0. (+2/0) lies 0.59 eV above the valence-band top and 0.62 eV below the conduction-band bottom. It takes more than one electron at once, but there the charge +1 lies 0.06 eV higher, so near that a negative U isn't shown. No negative state was found to be stable in the gap.", "Counting from the valence-band top, the study from r²SCAN's energies, in HSE06's gap of 1.2 eV, has (+2/0) at 0.53 eV. That puts (+2/0) 0.63 eV below HSE06's conduction-band bottom.", "At a charge of 0, it has 2 Se at 2.27 to 2.69 Å and 2 Zr at 2.59 Å, and one Se atom has moved 1.1 Å away from it. At a charge of +2, it has 3 Se at 2.25 to 2.68 Å and 2 Zr at 2.52 Å, and one Se atom has moved 0.8 Å away from it.", "The remaining notes are on the crystal's structure and ground state.", "Learned potentials relaxed some other structures of this formula and put them higher, and DFT didn't calculate them, so one may still be lower.", "At its size, the gap in r²SCAN is typically 20 to 40% too narrow, by our tests, and can be under half the real one."], "on_the_method": {"known_error": "This sort of defect wasn't checked systematically, but donors' levels deeper than 0.1 eV were 0.4 eV from measured ones on average, and anion vacancies' 0.2 eV."}}, "run_times": {"this_property": ["Our DFT code, r²SCAN DFPT permittivity and Born charges with their ground state (10 atoms, 128 k-points, further k-points of its own for the field's response): 12 s on 16 vCPUs (AMD EPYC).", "Our DFT code, RPA@r²SCAN dielectric matrix at one q-point with its ground state (10 atoms, 9 k-points, 639 empty bands, 150 eV screening cutoff): 12 s on 16 vCPUs (Intel Xeon).", "Our DFT code, DD-RSH-CAM single point (10 atoms, 128 k-points): 52 s on 16 vCPUs (Intel Xeon).", "Our DFT code, DD-RSH-CAM's screened stand-in single point with band energies (10 atoms, 128 k-points, bands at 1 k-point): 1.7 min on 16 vCPUs (Intel Xeon).", "Our DFT code, r²SCAN single point (10 atoms, 98 k-points): 6 s on 4 vCPUs (Intel Xeon Platinum 8488C).", "Our DFT code, HSE06 single point with band energies (10 atoms, 128 k-points, bands at 1 k-point): 42 s on 16 vCPUs (Intel Xeon).", "Our DFT code, r²SCAN single point with band energies (10 atoms, 192 k-points, bands at 4 k-points): 6 s on 4 vCPUs (Intel Xeon).", "Our DFT code, r²SCAN DFPT Γ-point phonons, permittivity and Born charges with their ground state (10 atoms, 128 k-points, further k-points of its own for the field's response): 19 s on 16 vCPUs (AMD EPYC).", "pydefect, finite-size charge corrections, 20 runs: 2 to 4 s each on 4 vCPUs (AMD EPYC), summing to 56 s.", "Its runs, timed or not, include those on the perfect crystal, and the semilocal search for the defect's structures."]}}